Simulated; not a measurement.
{"formula": "SrS", "space_group": "Fm-3m", "property": "lattice thermal conductivity", "of": {"temperature_K": 300}, "method": {"name": "the phonons' Boltzmann equation with three-phonon, four-phonon and isotope scattering, and wave-like tunnelling between branches, on forces from r²SCAN+rVV10", "program": "The DFT code, phono3py 4.13 and FourPhonon 1.3, with our own scripts for the force constants", "known_error": "In our test of r²SCAN near 300 K on 44 crystals that are bonded in three dimensions, it lay typically 13% above single crystals' measured values and 50% above polycrystals', and one in ten was off by a factor of 2."}, "notes": ["The conductivity is a mean over directions, for the perfect lattice as it is at 0 K, whether or not that survives to this temperature.", "The force constants were fitted to the forces in 72 randomly displaced supercells, with Born charges found by perturbation theory with r²SCAN.", "The strongest bonds set the cubic forces' share, which says little of a loosely held atom.", "The carriers' medians are weighted by the heat that each mode carries, and that of the free path needn't be the product of the other two. These medians follow whichever modes still carry the heat, so more scattering can raise them.", "Branches are counted from the lowest at each wavevector.", "The phonons' mesh has 9,261 wavevectors, and a listed mode's share of the heat is that of all its equivalent wavevectors together. The modes nearest Γ also stand for the longer waves that the mesh misses, so their shares, and those of the lowest frequencies, depend on the mesh.", "The grains' walls are taken to scatter every phonon.", "Wavevectors q are in the reciprocal axes of the conventional cell.", "The remaining notes are on the crystal's structure and ground state.", "The gap in r²SCAN+rVV10 is typically 20 to 30% too narrow, by our tests."], "structure": {"cell": {"a": 6.016}, "sites": [["Sr", "4a", 0, 0, 0], ["S", "4b", 0.5, 0.5, 0.5]], "relaxed_in": "r²SCAN+rVV10", "starting_structure": "a measured one from the Crystallography Open Database"}, "values": {"conductivity_W_per_m_K": 14, "isotopically_pure_conductivity_W_per_m_K": 14, "conductivity_in_100_nm_grains_W_per_m_K": 7.2, "frequency_below_which_heat_is_carried_in_100_nm_grains_cm-1": {"50%": 95, "90%": 152}, "percent_of_heat_by_the_lowest_three_branches_in_100_nm_grains": 95, "lattice_thermal_diffusivity_mm2_per_s": 9.7, "isochoric_heat_capacity_MJ_per_m3_K": 1.44, "heat_carriers": {"median_free_path_nm": 60, "median_speed_km_per_s": 2.7, "median_lifetime_ps": 22, "percent_of_heat_capacity_that_carries_half_the_heat": 2.1}, "frequency_below_which_heat_is_carried_cm-1": {"50%": 64, "90%": 140}, "percent_of_heat_by_frequency_cm-1": {"0 to 20": 9, "20 to 40": 29, "40 to 60": 9, "60 to 80": 15, "80 to 100": 11, "100 to 120": 10, "120 to 140": 7, "140 to 160": 6, "over 160": 4}, "percent_of_heat_by_branch": {"1": 36, "2": 24, "3": 38, "4": 0, "5": 1, "6": 2}, "modes_that_carry_the_most_heat": [{"branch": 3, "at": "q = (1/21, 1/21, 1/21)", "equivalent_wavevectors": 8, "frequency_cm-1": 23, "speed_km_per_s": 5.0, "lifetime_ps": 710, "percent_of_heat": 14.9}, {"branch": 1, "at": "q = (2/21, 2/21, 0)", "equivalent_wavevectors": 12, "frequency_cm-1": 20, "speed_km_per_s": 2.7, "lifetime_ps": 560, "percent_of_heat": 4.0}, {"branch": 1, "at": "q = (2/21, 0, 0)", "equivalent_wavevectors": 6, "frequency_cm-1": 14, "speed_km_per_s": 2.7, "lifetime_ps": 850, "percent_of_heat": 3.7}, {"branch": 2, "at": "q = (2/21, 0, 0)", "equivalent_wavevectors": 6, "frequency_cm-1": 14, "speed_km_per_s": 2.7, "lifetime_ps": 850, "percent_of_heat": 3.7}, {"branch": 1, "at": "q = (4/21, 2/21, 0)", "equivalent_wavevectors": 24, "frequency_cm-1": 32, "speed_km_per_s": 2.6, "lifetime_ps": 240, "percent_of_heat": 2.5}, {"branch": 1, "at": "q = (1/7, 1/21, 1/21)", "equivalent_wavevectors": 24, "frequency_cm-1": 26, "speed_km_per_s": 3.0, "lifetime_ps": 65, "percent_of_heat": 1.0}, {"branch": 2, "at": "q = (1/7, 1/21, 1/21)", "equivalent_wavevectors": 24, "frequency_cm-1": 27, "speed_km_per_s": 3.4, "lifetime_ps": 50, "percent_of_heat": 1.0}, {"branch": 3, "at": "q = (2/21, 2/21, 2/21)", "equivalent_wavevectors": 8, "frequency_cm-1": 45, "speed_km_per_s": 4.9, "lifetime_ps": 68, "percent_of_heat": 1.0}], "heat_capacity_weighted_anharmonic_linewidth_percent_of_frequency": 0.96, "cubic_forces_at_classical_thermal_displacements_percent_of_harmonic": 16, "four_phonon_percent_of_heat_carrying_phonons_scattering": 10, "tunnelling_percent_of_conductivity": 0}, "ground_state": {"method": "r²SCAN+rVV10", "program": "dft", "energy_above_hull_meV_per_atom": 0, "magnetic_order": "none"}, "notes_on_the_results": {"notes": ["The conductivity would be 12% higher without four-phonon scattering, and 2% lower in the relaxation-time approximation.", "Our own correction for the longest sound waves, which phono3py's mesh samples poorly, gives 11% of the conductivity.", "By the fitted force constants, the lowest optical mode at Γ is 190 cm⁻¹, with 73% of its kinetic energy on S and 27% on Sr; and the lowest mode of the waves that double the cell, at X, is 88 cm⁻¹, moving the atoms mostly across the wavevector, with 82% of its kinetic energy on Sr and 18% on S.", "A separate calculation of its harmonic spectrum, by frozen waves, found no imaginary mode at its own wavevectors."]}, "run_times": {"this_property": ["Drawing of randomly displaced supercells: 1 s on 4 vCPUs (AMD EPYC).", "r²SCAN+rVV10 single point, 44 runs: from 7 s (30 atoms, 8 k-points) to 34 s (30 atoms, 3×3×3 k-mesh) on 16 vCPUs, summing to 6.8 min.", "r²SCAN+rVV10 single point, 32 runs: from 8 s (16 atoms, 12 k-points) to 17 s (26 atoms, 9 k-points) on 4 vCPUs (AMD EPYC), summing to 6.5 min.", "r²SCAN DFPT permittivity and Born charges with their ground state (2 atoms, 6×6×6 k-mesh, further k-points of its own for the field's response): 5 s on 4 vCPUs (AMD EPYC).", "phono3py and FourPhonon, phonon Boltzmann transport with three-phonon scattering and randomly sampled four-phonon processes, after a fit of force constants to given forces (2 atoms, 9,261 three-phonon q-points): 83 s on 16 vCPUs (AMD EPYC).", "Together these used 2.6 vCPU-hours."]}}